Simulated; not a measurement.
{"formula": "Ti3Cu3O", "space_group": "Fd-3m", "property": "dilute substitutional solute", "of": {"solute": "Al"}, "method": {"name": "r²SCAN supercell, relaxed in a fixed cell and corrected for its strain", "program": "dft", "known_error": "In pure non-magnetic metals, plain r²SCAN missed 22 measured heats of solution by 0.13 eV on average and up to 0.5, 32 changes of volume by 0.6 Å³ and up to 3.8, with transition metals' the worst, and 18 bindings with a vacancy by 0.07 eV and up to 0.2, and all three heats at saturation were 0.3 to 0.7 eV too high; no compound was checked; no magnet was checked in this functional."}, "notes": ["One atom of Al took the place of one of Cu or Ti or O in a ferromagnetic supercell of 112 atoms that repeats every 11.2 Å, and the atoms were relaxed in the fixed cell. Each of four unlike sites was calculated.", "An element's sites are numbered in the order in which the structure lists them.", "The remaining notes are on the crystal's structure and ground state.", "r²SCAN binds monovalent Cu in oxides too weakly against divalent Cu and the metal, by about 0.1 eV for each Cu atom in our test against measurement. So it makes Cu₂O unstable against CuO and Cu, though the real one is stable."], "caution": "Some of these results are doubtful; see the notes after them.", "structure": {"origin_choice": 2, "cell": {"a": 11.167}, "sites": [["Ti", "48f", 0.4389, 0.125, 0.125], ["Cu", "16c", 0, 0, 0], ["Cu", "32e", 0.2087, 0.2087, 0.2087], ["O", "16d", 0.5, 0.5, 0.5]], "relaxed_in": "r²SCAN", "starting_structure": "a measured one from the Crystallography Open Database"}, "values": {"replaces": "Cu", "site": ["Cu", "16c", 0, 0, 0], "heat_of_solution_from_its_element_eV": -1.11, "chemical_potential_of_the_replaced_atom_for_that_heat_from_its_element_eV": -0.02, "heat_of_solution_at_saturation_eV": -0.17, "change_of_volume_Å3_per_solute_atom": 2.6}, "ground_state": {"method": "r²SCAN", "program": "dft", "energy_above_hull_meV_per_atom": 5, "magnetic_order": "ferromagnetic"}, "notes_on_the_results": {"notes": ["Its heat of solution on Cu1 is −1.11 eV, counted from fcc Al (space group Fm-3m), so dissolving it gives off heat. That is for the growth of the host that favours the solute most, with a chemical potential, counted from the element at 0 K, of −0.02 eV for Cu, in equilibrium with solid TiCu₄ from the Materials Project, solid TiO from the Materials Project and solid Ti₄Cu₂O from the Materials Project. The heat would be −0.97 eV on Cu2, 0.32 eV on Ti and 2.36 eV on O, in the growth that favours each. At saturation the heat on Cu1 is −0.17 eV, with chemical potentials, counted from the elements at 0 K, of −0.94 eV for Al and −0.02 eV for Cu, in equilibrium with solid TiCu₄ from the Materials Project, solid TiO from the Materials Project, solid Ti₄Cu₂O from the Materials Project and solid Ti₄Cu₉Al₃ from our own calculations. That heat depends on how stable solid Ti₄Cu₉Al₃ really is, for which only a predicted structure was used. With little or no cost even then, it may dissolve far beyond the dilute limit, or form a compound that isn't listed.", "With the Al on Cu1, relaxing moves the nearest atoms: 6 Cu by 0.01 Å outwards; 6 Ti by 0.03 Å outwards. The Al stays on the site, and as nearest neighbours has 6 Cu at 2.43 Å and 6 Ti at 2.92 Å. By the cell's stress and the host's bulk modulus, each atom of Al would swell the crystal by 2.6 Å³, or 21% of a mean atom's volume. The Al has next to no moment. It changes the crystal's net moment by +0.61 μB.", "On Cu2 the Al would change the volume by +2.2 Å³, and has 6 Cu at 2.40 to 2.57 Å and 6 Ti at 2.73 to 2.93 Å. On Ti it would change the volume by −1.1 Å³, and has 2 O at 2.32 Å and 6 Cu at 2.56 to 2.72 Å. On O it would change the volume by +13.8 Å³, ends 0.95 Å off the site, and has 6 Ti at 2.42 to 2.70 Å.", "No site between the atoms was calculated. Each cell was relaxed again after the Al had been pushed 0.3 Å off its place, so that no symmetry could hold it. That lowered the cell's energy by 0.97 eV for the lone Al on O, and the results above are for that form. A lower form may still have been missed. Zero-point motion and the entropy of vibrations are left out.", "The remaining notes are on the crystal's structure and ground state.", "DFT often gives a metal weak moments that the real one lacks, so this one's may not be real."]}, "run_times": {"this_property": ["Choice of a supercell, 2 runs: 1 s each on 16 vCPUs (AMD EPYC).", "r²SCAN single point (28 atoms, 432 k-points, spin-polarised): 24 s on 16 vCPUs (AMD EPYC).", "r²SCAN single point, 6 runs (spin-polarised): from 27 s (28 atoms, 432 k-points) to 12 min (112 atoms, 108 k-points) on 16 vCPUs (AMD EPYC), summing to 32 min.", "r²SCAN single point (112 atoms, 108 k-points, spin-polarised): 27 min on 32 vCPUs (Intel Xeon).", "r²SCAN relaxation in a fixed cell, 13 runs (112 atoms, 3×3×3 k-mesh, spin-polarised): from 1.8 min (4 steps) to 16 min (8 steps) on 16 vCPUs (AMD EPYC), summing to 97 min.", "Together these used 49 vCPU-hours.", "Its runs, timed or not, include those on the perfect crystal, but not any shared ones behind its elements' energies and its competing phases."]}}